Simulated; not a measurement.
{"formula": "In2BiTe", "space_group": "R-3m", "property": "orbital make-up of the electronic states", "method": {"name": "r²SCAN+rVV10, with Löwdin's projections of the states", "program": "our DFT code", "known_error": "In our tests on 61 crystals, our DFT code and VASP agreed within 0.05 eV on a centre and 1 point on a share nine times in ten, but another choice of orbitals often changes a share by 10 to 60% of itself, and typically moves a centre by 0.1 eV, or by 0.3 for an early metal's d and 0.7 for a metal's p."}, "notes": ["Our DFT code projects the states on free atoms' orbitals, made orthogonal by Löwdin's method, and our own script averages over energy, so counts and shares are approximate.", "A shell's centre is the mean energy of the middle 80% of its filled states, over all its element's atoms, and its marks are the means around their 10% and 90% points. Its count includes its share of the bonds, so a formally empty shell has one too.", "Energies are from the Fermi level, and states are counted down to −17 eV. A shell may have gaps between its marks, so its centre is a mean and needn't be a level. Weight in a distant band can pull a mark far out, and the centre too.", "Densities of states are of both spins, and are converged to about 5%, except beside narrow peaks and in dips. Those at the Fermi level are averaged over about 0.1 eV, so beside a steep edge they take in its tail.", "The rest of the states lies in shells that aren't named, such as most elements' outer s, or in no orbital, as between the atoms.", "These states are calculated without spin–orbit coupling, which would split Bi 6p, In 5p and Te 5p."], "values": {"filled_shells": {"In 5s": {"electrons_per_atom": 1.4, "centre_eV": -5.0, "lower_mark_eV": -8.5, "upper_mark_eV": -1.3}, "In 5p": {"electrons_per_atom": 1.6, "centre_eV": null, "lower_mark_eV": null, "upper_mark_eV": -0.8}, "Bi 6s": {"electrons_per_atom": 1.7, "centre_eV": -10.77, "lower_mark_eV": -12.0, "upper_mark_eV": -6.2}, "Bi 6p": {"electrons_per_atom": 3.3, "centre_eV": -2.57, "lower_mark_eV": -6.0, "upper_mark_eV": -0.5}, "Te 5s": {"electrons_per_atom": 1.7, "centre_eV": -11.48, "lower_mark_eV": -12.3, "upper_mark_eV": -7.4}, "Te 5p": {"electrons_per_atom": 4.2, "centre_eV": -3.13, "lower_mark_eV": -5.9, "upper_mark_eV": -1.2}}, "states_at_the_fermi_level_per_eV_per_atom": 0.35, "mean_states_per_eV_per_atom_in_ranges_from_the_fermi_level": {"−1.5 to 0 eV": 0.47, "−0.3 to 0 eV": 0.35, "0 to 0.3 eV": 0.35, "0 to 1.5 eV": 0.41}, "shares_at_the_fermi_level_percent": {"Bi 6p": 40, "In 5p": 26, "In 5s": 19, "Te 5p": 11, "Te 5s": 1, "Bi 6s": 1, "the rest": 2}, "states_at_the_fermi_level_per_eV_per_atom_of_its_element": {"In 5s": 0.14, "In 5p": 0.18, "Bi 6s": 0.011, "Bi 6p": 0.57, "Te 5s": 0.02, "Te 5p": 0.15}}, "structure": {"cell": {"a": 4.355, "c": 21.745}, "sites": [["In", "6c", 0, 0, 0.2514], ["Bi", "3a", 0, 0, 0], ["Te", "3b", 0, 0, 0.5]], "relaxed_in": "r²SCAN+rVV10", "starting_structure": "a calculated one from the Alexandria database"}, "ground_state": {"method": "r²SCAN+rVV10", "program": "our DFT code", "energy_above_hull_meV_per_atom": 48, "magnetic_order": "none"}, "notes_on_the_results": {"notes": ["Part of In 5p lies far down, among the s bands, which pull its lower mark down to −11.6 eV, and can pull its centre too, which comes out at −4.31 eV, so neither is given as a value.", "Within 1.5 eV of the Fermi level the density of states, per eV and atom and averaged over about 0.1 eV, is highest (0.60) at +1.05 eV. Within 1.5 eV of the Fermi level it is lowest (0.31) at +0.35 eV."]}, "run_times": {"this_property": ["Our DFT code, r²SCAN+rVV10 single point with density of states (4 atoms, 10×10×10 k-mesh, 18×18×18 k-mesh for the density of states): 24 s on 16 vCPUs (AMD EPYC)."]}}